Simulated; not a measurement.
{"step": "Ru(CH2CHCH2)* + O* → Ru(CH2CCH2)* + OH*", "face": "Ru(0001)", "about": "Part of a network of reactions for the thermal atomic layer deposition of Ru on itself. The slab was cut from the crystal at rev-vdW-DF2's lattice (a = 2.711, c = 4.276 Å), and is 6.4 Å thick, with its lowest 50% of atoms held. In rev-vdW-DF2's tests of this slab with Cl, CO and an adatom, a finer k-mesh than the energies' moved an energy of adsorption by up to 0.01 eV (0.5%), a wider cell (where the site was the same) by 0.01 eV (0.6%), and more held layers by 0.07 eV (3.3%), where the percentages are of those energies' mean size.", "method": "Plane-wave PAW DFT in our DFT code. rev-vdW-DF2 made the structures and vibrations, from starts that learned potentials proposed, and r²SCAN+rVV10, optB88-vdW and RPBE are single points on those structures. optB88-vdW is close kin to rev-vdW-DF2, so their agreement shows little, and RPBE has no dispersion, so it binds large fragments too weakly. A star marks what is adsorbed. Each fragment is alone in its cell on a clean face, where a film that grows is crowded and rough. Energies are electronic, with no zero-point energy unless they say so. The slab is Ru64, with its lowest 32 atoms held, in a cell of 1.02 nm² by 25 Å, with a dipole correction. Its k-mesh is 2×2 shifted for structures and 3×3 shifted for energies, which are extrapolated from a Gaussian smearing of 0.2 eV. Each energy had a search for lower electronic states. rev-vdW-DF2's also tested for a magnet, and the other methods have spin only where it found one. Wavenumbers are with the slab held still, so by the reduced mass the stretch of a bond to one of its atoms is too low, by up to about half where that atom is much the lighter. Reactants and products are each at their lowest found, and apart, from runs that aren't among those timed here. Atoms count as bonded within 1.22 times the sum of their covalent radii plus 0.1 Å, and hollows of different stacking aren't told apart.", "search": "The learned potential PET-MAD began 18 scans and 40 guesses with the bonds half made, and refined the lowest, which it also tried at 24 other places. Another learned potential climbed from 32 copies of the lowest tops. DFT tried 4 of the lowest paths, and a lower one may exist. Moves between sites and conformers are taken to be faster than the step. One calculator jumped between all these structures, which is the likely cause of any warning on its trajectory's energy.", "known_errors": ["Against 15 barriers of small molecules on Ru, Rh, Ir and NiAl, derived from measurements (three are those of functionals that match molecular beams, one of them RPBE), the mean absolute error was 0.41 eV (46% of the mean size) in rev-vdW-DF2, 0.50 (55%) in r²SCAN+rVV10, 0.35 (39%) in optB88-vdW and 0.16 (18%) in RPBE. On average rev-vdW-DF2 put the 7 from the gas 0.56 eV (77%) too low, the 5 splittings on the surface 0.29 eV (31%) too low and the 3 recombinations 0.28 eV (22%) too high. In rev-vdW-DF2, 29 differences between them of over 0.2 eV (0.87 on average) were 58% off, and 86% had the right sign. So rev-vdW-DF2 missed our pass mark (0.2 eV and 25%, with differences under 50% off and 85% right in sign). RPBE met it. Trends between faces are barely tested. No measured case had a halogen, a precursor or a large ligand, or was on Mo or a silicide.", "In all 26 whole reactions that were checked against tabulated enthalpies (of metal halides, carbonyls and RuO₄), all four methods put the way from the gaseous precursor to the film too far uphill, by a mean 1.6 to 1.9 eV a molecule (47% to 57% of the mean size). Their spread doesn't show this error, and how it's shared among the steps is unknown.", "A random 162 steps were searched again on PET-MAD alone, about three times as hard and from another seed. In rev-vdW-DF2 its top was over 0.1 eV lower (about 14% of a typical barrier) in 24, and that much higher in 11. Only 10 of the lower ones were converged saddles that lead to the products, and those were at most 0.5 eV lower.", "As a test of the program alone, VASP made r²SCAN+rVV10 single points on the same structures for 1099 steps of smaller fragments without spin. Its barriers differed from our DFT code's by a mean 0.004 eV (0.6% of their mean size), and by at most 0.03."], "outcome": "The top is a saddle that was converged on DFT's forces, with a negative curvature along its mode. DFT relaxations from its two sides gave the structures before and after it. Those could stop at 0.05 eV/Å, so either may be a shelf and no true minimum.", "top_above_the_reactants_eV": {"rev-vdW-DF2": 1.82, "r²SCAN+rVV10": 1.95, "optB88-vdW": 1.94, "RPBE": 2.21, "range": "0.39 eV, 20% of their mean size (0.13 eV without RPBE)"}, "reaction_energy_eV": {"rev-vdW-DF2": 0.6, "r²SCAN+rVV10": 0.59, "optB88-vdW": 0.78, "RPBE": 1.16, "range": "0.57 eV, 73% of their mean size (0.19 eV without RPBE)", "signs": "agree"}, "rates": {"about": "By transition-state theory, at kT/h over the highest in free energy of the top and the two sides, with no tunnelling, diffusion or count of equivalent paths. Where two fragments meet, a constant is per site, and is to be multiplied by both coverages. The adsorbate's atoms vibrate harmonically on a rigid slab, with imaginary modes and those under 50 cm⁻¹ raised to that, which understates the entropy of what is loosely bound.", "°C": [200, 300, 400], "forward": {"rev-vdW-DF2_zero_point_change_to_the_top_eV": -0.22, "rev-vdW-DF2_prefactor_over_the_top_at_300_°C_per_s": "8.5e+11", "log10_rate_constant_per_s": {"rev-vdW-DF2": [-5.1, -2.1, 0.0], "r²SCAN+rVV10": [-6.5, -3.3, -0.9], "optB88-vdW": [-6.5, -3.2, -0.9], "RPBE": [-9.3, -5.5, -2.9], "range": [4.2, 3.4, 2.9], "range_without_RPBE": [1.4, 1.2, 0.9]}}, "backward": {"rev-vdW-DF2_zero_point_change_to_the_top_eV": -0.12, "rev-vdW-DF2_prefactor_over_the_top_at_300_°C_per_s": "5.0e+12", "log10_rate_constant_per_s": {"rev-vdW-DF2": [1.0, 3.1, 4.5], "r²SCAN+rVV10": [-0.6, 1.8, 3.4], "optB88-vdW": [1.5, 3.5, 4.9], "RPBE": [2.8, 4.5, 5.8], "range": [3.4, 2.7, 2.4], "range_without_RPBE": [2.1, 1.7, 1.5]}}}, "in_rev-vdW-DF2": {"apart": {"Ru(CH2CHCH2)*": "Ru to 3 Ru", "O*": "O to 3 Ru", "Ru(CH2CCH2)*": "Ru to 3 Ru; C to 1 Ru (×2); C to 2 Ru", "OH*": "O to 3 Ru"}, "along_the_path": {"before": {"eV_against_the_top_on_the_structures_mesh": -1.42, "parting_C5–H6_Å": 1.1, "forming_H6–O10_Å": 2.86, "bonded": "Ru to 3 Ru; C to 1 Ru; O to 3 Ru"}, "top": {"eV_against_the_top_on_the_structures_mesh": 0.0, "parting_C5–H6_Å": 1.4, "forming_H6–O10_Å": 1.26, "bonded": "Ru to 3 Ru; C to 1 Ru (×2); O to 2 Ru"}, "after": {"eV_against_the_top_on_the_structures_mesh": -0.72, "parting_C5–H6_Å": 3.27, "forming_H6–O10_Å": 0.97, "bonded": "Ru to 3 Ru; C to 1 Ru (×2); O to 3 Ru"}}, "at_the_top": {"bonds_to_the_slab_Å": {"Ru1–Ru(s)": [2.39, 2.41, 2.54], "C2–Ru(s)": [2.17], "C5–Ru(s)": [2.21], "O10–Ru(s)": [2.06, 2.08]}, "own_bonds_Å": {"Ru1–C5": 2.18, "C2–C5": 1.49, "C5–H6": 1.4, "Ru1–C7": 2.1, "C5–C7": 1.45}, "bader_charge_e": -0.92, "bader_charges_e": {"Ru1": 0.2, "C2": -0.18, "C5": -0.35, "C7": -0.18, "O10": -0.93}, "work_function_eV": {"clean": 5.3, "with_it": 4.75}, "d_band_centre_of_the_bonded_atoms_when_clean_eV": -1.46, "largest_move_of_a_slab_atom_Å": 0.17, "wavenumbers_cm-1": "1479i 95 110 162 179 191 221 279 296 361 414 487 489 511 540 620 824 871 954 988 1025 1106 1195 1239 1357 1388 2884 2945 2961 3053", "structure_Å": "Ru1 0.00 0.00 1.82; C2 0.75 -2.93 2.13; H3 1.43 -3.74 2.45; H4 -0.18 -2.99 2.72; C5 1.43 -1.60 2.20; H6 2.79 -1.80 1.92; C7 1.29 -0.70 3.32; H8 2.07 0.05 3.51; H9 0.77 -1.07 4.21; O10 3.90 -2.27 1.56; Ru(s) -1.27 -1.01 0.05; Ru(s) 1.61 -0.95 0.09; Ru(s) 0.24 1.59 0.05; Ru(s) 0.22 -3.30 0.06; Ru(s) 2.97 -3.25 -0.02; Ru(s) 4.26 -0.93 0.04"}}, "run_times": ["a search for a fragment's poses with the learned potential PET-MAD (73 atoms): 487 s on 16 vCPUs (AMD EPYC).", "a search for a step's saddles with the learned potential PET-MAD (74 atoms): 717 s on 16 vCPUs (AMD EPYC).", "rev-vdW-DF2 search for a saddle and its ends in our DFT code, with the learned potential PET-MAD choosing the steps, 2 runs (74 atoms): 745 to 1,397 s each on 16 vCPUs (AMD EPYC).", "rev-vdW-DF2 relaxation of a slab in our DFT code (64 atoms): 29 s on 16 vCPUs (AMD EPYC).", "rev-vdW-DF2 single point on a slab in our DFT code, with a search for lower electronic states, 3 runs (64 to 74 atoms): 18 to 474 s each on 16 vCPUs (AMD EPYC, Intel Xeon).", "r²SCAN+rVV10 single point on a slab in our DFT code, with a search for lower electronic states, 2 runs (64 to 74 atoms): 115 to 145 s each on 16 vCPUs (AMD EPYC).", "optB88-vdW single point on a slab in our DFT code, with a search for lower electronic states, 2 runs (64 to 74 atoms): 35 to 133 s each on 16 vCPUs (AMD EPYC, Intel Xeon).", "RPBE single point on a slab in our DFT code, with a search for lower electronic states, 2 runs (64 to 74 atoms): 31 to 49 s each on 16 vCPUs (AMD EPYC).", "searches for saddles and their ends with a learned potential, and not DFT (74 atoms): 16 s on one shared H100.", "rev-vdW-DF2 force constants of an adsorbate by finite differences in our DFT code, 2 runs (74 atoms): 419 to 1,407 s each on 16 vCPUs (AMD EPYC)."]}